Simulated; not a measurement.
{"formula": "Ti2Co2Zn", "space_group": "P4/mbm", "property": "plasma frequency and Fermi velocity", "method": {"name": "r²SCAN", "program": "The DFT code and BoltzTraP2 26.3.1", "known_error": "In our tests on 28 metals, its plasma frequencies missed the measured ones by 13% in the median and were mostly too high, most of all in the magnets Fe and FeSn, at 1.7 and 2.6 times the measured."}, "notes": ["BoltzTraP2 interpolated the bands from 627 irreducible k-points. The sums over the Fermi surface are at 300 K, without spin–orbit coupling. The plasma frequency is Drude's, unscreened. All electrons are taken to have one mean free path λ, which isn't calculated. Correlations that make electrons heavier are left out.", "These are the figures of the magnetic order that is given, and can change much with that order.", "The remaining notes are on the crystal's structure and ground state.", "r²SCAN puts the magnetic metals Cr, Fe and Co too low in energy beside many of their compounds, so one that has been made can seem unstable, most of all where that element is among its competing phases.", "r²SCAN can give a metal moments that are too large, or that the real one lacks, and can choose the wrong order."], "structure": {"cell": {"a": 6.807, "c": 2.908}, "sites": [["Ti", "4g", 0.1623, 0.6623, 0], ["Co", "4h", 0.3635, 0.8635, 0.5], ["Zn", "2b", 0, 0, 0.5]], "relaxed_in": "r²SCAN", "starting_structure": "a calculated one from the Alexandria database"}, "values": {"plasma_frequency_eV": 2.82, "rms_fermi_velocity_1e5_m_per_s": 2.16, "resistivity_times_mean_free_path_1e-16_ohm_m2": 14.5, "lowest_plasma_frequency_eV": 2.78, "highest_plasma_frequency_eV": 2.89, "resistivity_times_mean_free_path_along_best_axis_1e-16_ohm_m2": 13.4, "resistivity_times_mean_free_path_along_worst_axis_1e-16_ohm_m2": 15.2}, "ground_state": {"method": "r²SCAN", "program": "dft", "energy_above_hull_meV_per_atom": 143, "magnetic_order": "antiferromagnetic"}, "notes_on_the_results": {"notes": ["The plasma frequency is 2.78 eV in the ab plane and 2.89 along c, with a root mean square of 2.82. On their own k-mesh, these sums have 0.88 states per eV and atom at the Fermi level.", "The resistivity times λ is 15.2 × 10⁻¹⁶ Ω m² in the ab plane and 13.4 along c, with a harmonic mean of 14.5."]}, "run_times": {"this_property": ["r²SCAN single point with band energies, 5 runs (10 atoms, 600 k-points, spin-polarised): from 19 s (bands at 108 k-points) to 39 s (bands at 320 k-points) on 16 vCPUs (AMD EPYC), summing to 2.4 min.", "BoltzTraP2, band interpolation and Boltzmann transport, 3 runs (10 atoms, 16 bands): from 4 s (108 irreducible k-points) to 6 s (627 irreducible k-points) on 4 vCPUs (Intel Xeon), summing to 14 s.", "Together these used 39 vCPU-minutes."]}}